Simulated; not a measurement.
{"formula": "NpCm2O6", "space_group": "P-3m1", "property": "relaxed structure and formation energy", "method": {"name": "r²SCAN", "program": "dft", "known_error": "On compounds of Pa to Cm in our tests, with or without rVV10, it missed over 50 measured formation enthalpies by 0.07 to 0.08 eV per atom and 147 volumes by 2.2% on average."}, "notes": ["DFT took every step of the relaxation. No distortion of lower symmetry was looked for, except any that an order of spins or orbitals brings, so the crystal may be unstable against one.", "The values with spin–orbit coupling rest on a further run, with no atom moved and the spins started along c. All the others leave it out. With Pa to Cm we haven't tested the coupling's effect on the formation energy against measurement, and it can differ much between functionals and between programs.", "The hull is built from a list of measured and predicted phases of these elements, in the same method. Most of those were relaxed by a learned potential and then loosely by DFT, which in a few left the potential's cell as it was.", "In our tests the cohesive energies of Th to Cm missed by up to 1 eV per atom.", "The density takes Cm's mass number as 247.", "A label such as O1 counts that element's sites, in the structure's order.", "Nearly all the compounds of Cm from which the hull is built are copies of like elements' compounds, so a missing competing phase is likelier than usual.", "A partly filled 5f shell has several states in r²SCAN, and a calculation can end in one that is up to 0.1 eV per atom above the lowest, with another gap and another ranking of the magnetic orders.", "The moments on neptunium are the spins alone, without the orbital moment, which opposes the spin and is usually as large or larger. The real moments on neptunium, and their order, may be quite different, or they may vanish.", "Its gap is called direct or indirect in the zone of the magnetic cell, which is twice as large as the crystal's primitive cell and folds its bands. r²SCAN puts the filled 5f levels of neptunium too high and the empty ones too low, so the real gap may be much wider than r²SCAN's, as it was by 1.5 to 2 eV in our tests of three dioxides.", "Its two gaps alone don't show whether spin–orbit coupling has inverted the bands.", "With spin–orbit coupling a gap in r²SCAN is usually too narrow, unless the bands are inverted, so it needn't be nearer the real one than the gap without.", "r²SCAN can choose the wrong magnetic order, or give one to a crystal that really has none."], "caution": "Some of these results are doubtful; see the notes after them.", "structure": {"cell": {"a": 3.907, "c": 9.246}, "sites": [["Np", "1a", 0, 0, 0], ["Cm", "2d", "1/3", "2/3", 0.3385], ["O", "2c", 0, 0, 0.2108], ["O", "2d", "1/3", "2/3", 0.0569], ["O", "2d", "1/3", "2/3", 0.5941]], "relaxed_in": "r²SCAN", "before_relaxation": {"source": "a guess, made by putting other elements into another crystal's structure, with its cell estimated from like compounds, by learned potentials and a fit to DFT's volumes", "left_out_as_compressed": true, "compared_with": "the relaxed cell, which is over 3% larger"}}, "values": {"formation_energy_eV_per_atom": -3.38, "energy_above_hull_meV_per_atom": 0, "cohesive_energy_eV_per_atom": 6.6, "band_gap_eV": 0.48, "gap_is_direct": false, "least_direct_gap_eV": 0.65, "density_g_per_cm3": 11.24, "volume_Å3_per_atom": 13.58, "magnetic_order": "antiferromagnetic", "kind_of_order_is_decided_in_this_method": false, "net_moment_μB_per_formula_unit": 0.0, "formation_energy_with_spin_orbit_eV_per_atom": -3.39, "band_gap_with_spin_orbit_eV": 0.16, "dimensions_of_bonding": 3, "is_polar": false, "nearest_neighbours_Å": {"Np–O": 1.95, "Cm–O": 2.34}, "neighbours": {"Np": "8 O (2 at 1.95 and 6 at 2.32 Å, the nearest two 180° apart) [distorted NpO₈ cube]", "Cm": "8 O at 2.34 to 2.60 Å [CmO₈ cube]", "O1": "1 Np at 1.95 Å and 3 Cm at 2.55 Å", "O2": "3 Np at 2.32 Å and 1 Cm at 2.60 Å", "O3": "4 Cm (3 at 2.34 and 1 at 2.36 Å)"}, "shortest_distances_of_other_pairs_Å": {"Cm–Cm": 3.74, "Np–Cm": 3.86, "Np–Np": 3.91}, "lowest_mixture_of_other_formulas": [{"formula": "NpCm4O10", "space_group": "C2/m", "share_of_atoms": 0.556, "formation_energy_eV_per_atom": -3.254, "structure_is_by_analogy": true}, {"formula": "NpCmO4", "space_group": "R-3m", "share_of_atoms": 0.444, "formation_energy_eV_per_atom": -3.503, "structure_is_by_analogy": true}], "energy_above_that_mixture_meV_per_atom": -15}, "notes_on_the_results": {"notes": ["Through its 8 O, Np shares edges with 6 Np and 6 Cm. Through its 8 O, Cm shares edges with 3 Np and 9 Cm.", "The formation energy is relative to α-Np, antiferromagnetic distorted double hcp Cm and O₂ molecules.", "Another structure of this formula, one built by analogy in space group Immm, lies 12 meV per atom above the crystal.", "Neptunium and curium have no stable isotopes, so this crystal is radioactive.", "The magnetic order is undecided, since the lowest states are too close to rank with confidence.", "The gap depends on the order: in r²SCAN and on the same k-points, another state, with a net moment of 15.0 μB per formula unit, has a gap that is 0.28 eV narrower.", "In its magnetic order, a distortion strains the crystal by up to 3.0% and shifts atoms by up to 0.05 Å, which is averaged out in the structure that is given. Before that averaging, Np has 8 O (2 at 1.95, 2 at 2.21 and 4 at 2.37 Å); Cm has 8 O at 2.31 to 2.60 Å."]}, "run_times": {"relaxation_and_ground_state": ["r²SCAN single point, 9 runs (spin-polarised): from 28 s (9 atoms, 72 k-points) to 3.9 min (18 atoms, 144 k-points, light settings) on 4 vCPUs (Intel Xeon), summing to 14 min.", "r²SCAN single point, 16 runs (spin-polarised): from 58 s to 5.9 min (both of those: 18 atoms, 144 k-points, light settings) on 16 vCPUs, summing to 42 min.", "r²SCAN relaxation, 9 runs (spin-polarised): from 1.8 min (9 atoms, 400 k-points, 9 steps) to 5.4 min (18 atoms, 96 k-points, 9 steps) on 16 vCPUs (Intel Xeon), summing to 31 min.", "r²SCAN single point with band energies, 3 runs (18 atoms, spin-polarised): from 42 s (48 k-points, bands at 13 k-points) to 84 s (200 k-points, bands at 36 k-points) on 16 vCPUs, summing to 3.1 min.", "r²SCAN+SOC single point with band energies, 2 runs (18 atoms, 48 k-points): 4.3 min (bands at 13 k-points) and 22 min (with a search for the band edges over many further k-points) on 16 vCPUs (Intel Xeon).", "Together these used 28 vCPU-hours."]}}